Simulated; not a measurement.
{"formula": "Ag3PtCl2F6", "space_group": "C2/m", "property": "orbital make-up of the electronic states", "method": {"name": "r²SCAN, with Löwdin's projections of the states", "program": "our DFT code", "known_error": "In our tests on 61 crystals, our DFT code and VASP agreed within 0.05 eV on a centre and 1 point on a share nine times in ten, but another choice of orbitals often changes a share by 10 to 60% of itself, and typically moves a centre by 0.1 eV, or by 0.3 for an early metal's d and 0.7 for a metal's p."}, "notes": ["Our DFT code projects the states on free atoms' orbitals, made orthogonal by Löwdin's method, and our own script averages over energy, so counts and shares are approximate.", "A shell's centre is the mean energy of the middle 80% of its filled states, over all its element's atoms, and its marks are the means around their 10% and 90% points. Its count includes its share of the bonds, so a formally empty shell has one too.", "What a shell has below the lowest energy that is counted, as in the 2s bands of N, O and F, is left out, so its count can be short.", "Energies are from the Fermi level, and states are counted down to −12 eV. A shell may have gaps between its marks, so its centre is a mean and needn't be a level. Weight in a distant band can pull a mark far out, and the centre too.", "Densities of states are of both spins, and are converged to about 5%, except beside narrow peaks and in dips. Those at the Fermi level are averaged over about 0.1 eV, so beside a steep edge they take in its tail.", "The rest of the states lies in shells that aren't named, such as most elements' outer s, or in no orbital, as between the atoms. Most metals' empty p shells aren't projected on, so their neighbours' counts and shares take in part of that weight.", "These states are calculated without spin–orbit coupling, which would split Pt 5d.", "The remaining notes are on the crystal's structure and ground state.", "Without a U, r²SCAN can turn an insulating oxide or halide with moments into a metal.", "r²SCAN can give a metal moments that are too large, or that the real one lacks, and can choose the wrong order."], "caution": "The crystal's structure or ground state is in some doubt; see the notes after the results.", "structure": {"cell": {"a": 12.825, "b": 6.668, "c": 4.648, "beta": 88.08}, "sites": [["Ag", "2a", 0, 0, 0], ["Ag", "4f", 0.25, 0.25, 0.5], ["Pt", "2d", 0, 0.5, 0.5], ["Cl", "4i", 0.1822, 0, 0.1617], ["F", "4i", 0.3714, 0, 0.7304], ["F", "8j", 0.0667, 0.2885, 0.7168]], "relaxed_in": "r²SCAN", "starting_structure": "a calculated one from the Alexandria database"}, "values": {"filled_shells": {"Ag 4d": {"electrons_per_atom": 9.7, "centre_eV": -2.05, "lower_mark_eV": -4.0, "upper_mark_eV": -0.9}, "Pt 5d": {"electrons_per_atom": 7.4, "centre_eV": -3.96, "lower_mark_eV": -7.2, "upper_mark_eV": -0.9}, "Cl 3p": {"electrons_per_atom": 5.5, "centre_eV": -2.92, "lower_mark_eV": -4.9, "upper_mark_eV": -0.6}, "F 2p": {"electrons_per_atom": 5.6, "centre_eV": -4.29, "lower_mark_eV": -6.6, "upper_mark_eV": -1.8}}, "states_at_the_fermi_level_per_eV_per_atom": 0.48, "mean_states_per_eV_per_atom_in_ranges_from_the_fermi_level": {"−1.5 to 0 eV": 0.92, "−0.3 to 0 eV": 0.7, "0 to 0.3 eV": 0.24, "0 to 1.5 eV": 0.056}, "shares_at_the_fermi_level_percent": {"Ag 4d": 47, "Cl 3p": 28, "F 2p": 14, "Pt 5d": 6, "the rest": 5}, "states_at_the_fermi_level_per_eV_per_atom_of_its_element": {"Ag 4d": 0.9, "Pt 5d": 0.35, "Cl 3p": 0.81, "F 2p": 0.14}}, "ground_state": {"method": "r²SCAN", "program": "our DFT code", "energy_above_hull_meV_per_atom": 0, "magnetic_order": "ferromagnetic", "kind_of_order_is_decided_in_this_method": false}, "notes_on_the_results": {"notes": ["Within 1.5 eV of the Fermi level the density of states, per eV and atom and averaged over about 0.1 eV, is highest (2.00) at −1.45 eV. It stays above half of that from −2.28 to −0.93 eV, which reaches beyond those 1.5 eV. Within 1.5 eV of the Fermi level it is lowest (0.000) at +1.45 eV.", "The remaining notes are on the crystal's structure and ground state.", "The magnetic order is undecided, since the lowest states are too close to rank with confidence.", "The ground state's Fermi level lies about 0.6 eV below a gap of about 1.8 eV, with 1 hole between them for every 12 atoms.", "The moments vanish in a run with spin–orbit coupling, so the magnetic order that is given may exist only without it."]}, "run_times": {"this_property": ["Our DFT code, r²SCAN single point with density of states (12 atoms, 288 k-points, 1,694-point k-mesh for the density of states, spin-polarised): 2.8 min on 16 vCPUs (Intel Xeon)."]}}